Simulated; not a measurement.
{"formula": "SrRhF6", "space_group": "P-1", "property": "orbital make-up of the electronic states", "method": {"name": "r²SCAN, with Löwdin's projections of the states", "program": "our DFT code", "known_error": "In our tests on 61 crystals, our DFT code and VASP agreed within 0.05 eV on a centre and 1 point on a share nine times in ten, but another choice of orbitals often changes a share by 10 to 60% of itself, and typically moves a centre by 0.1 eV, or by 0.3 for an early metal's d and 0.7 for a metal's p."}, "notes": ["Our DFT code projects the states on free atoms' orbitals, made orthogonal by Löwdin's method, and our own script averages over energy, so counts and shares are approximate.", "A shell's centre is the mean energy of the middle 80% of its filled states, over all its element's atoms, and its marks are the means around their 10% and 90% points. Its count includes its share of the bonds, so a formally empty shell has one too.", "What a shell has below the lowest energy that is counted, as in the 2s bands of N, O and F, is left out, so its count can be short.", "Energies are from the valence-band top, and states are counted down to −12 eV. A shell may have gaps between its marks, so its centre is a mean and needn't be a level. Weight in a distant band can pull a mark far out, and the centre too.", "The shares of the highest filled and the lowest empty state are means over any states that are degenerate with them. Those within 0.3 eV can differ, since a flatter band nearby can outweigh that state.", "The rest of the states lies in shells that aren't named, such as most elements' outer s, or in no orbital, as between the atoms. Most metals' empty p shells aren't projected on, so their neighbours' counts and shares take in part of that weight.", "The empty d shell of Sr is projected on for the shares, and not for the counts.", "The d shell of Sr is wide enough to take in part of the neighbours' states, so its weight in the filled states can be too high.", "The remaining notes are on the crystal's structure and ground state.", "r²SCAN can choose the wrong magnetic order, or give one to a crystal that really has none."], "caution": "The crystal's structure or ground state is in some doubt; see the notes after the results.", "structure": {"cell": {"a": 4.606, "b": 4.765, "c": 4.798, "alpha": 97.97, "beta": 97.88, "gamma": 98.38}, "sites": [["Sr", "1a", 0, 0, 0], ["Rh", "1h", 0.5, 0.5, 0.5], ["F", "2i", 0.1606, 0.5636, 0.2594], ["F", "2i", 0.2593, 0.1648, 0.5657], ["F", "2i", 0.4377, 0.7481, 0.8381]], "relaxed_in": "r²SCAN", "starting_structure": "a calculated one from the Materials Project"}, "values": {"filled_shells": {"Rh 4d": {"electrons_per_atom": 6.6, "centre_eV": -3.29, "lower_mark_eV": -6.4, "upper_mark_eV": -0.2}, "F 2p": {"electrons_per_atom": 5.6, "centre_eV": -3.68, "lower_mark_eV": -5.8, "upper_mark_eV": -2.0}}, "shares_within_0.3_eV_of_the_valence_band_top_percent": {"Rh 4d": 62, "F 2p": 35, "Sr 4d": 1, "the rest": 1}, "shares_within_0.3_eV_of_the_conduction_band_bottom_percent": {"Rh 4d": 68, "F 2p": 30, "Sr 4d": 1, "the rest": 1}, "shares_of_the_highest_filled_state_percent": {"Rh 4d": 58, "F 2p": 40, "Sr 4d": 1, "the rest": 1}, "shares_of_the_lowest_empty_state_percent": {"Rh 4d": 68, "F 2p": 30, "Sr 4d": 1, "the rest": 1}, "other_spins_edge_below_the_valence_band_top_eV": 0.28, "other_spins_edge_above_the_conduction_band_bottom_eV": 2.16, "top_and_bottom_have_opposite_spins": false}, "ground_state": {"method": "r²SCAN", "program": "our DFT code", "energy_above_hull_meV_per_atom": 0, "magnetic_order": "ferromagnetic", "kind_of_order_is_decided_in_this_method": false}, "notes_on_the_results": {"notes": ["The remaining notes are on the crystal's structure and ground state.", "The crystal's relaxation began in space group R-3m with 8 atoms in the primitive cell, and didn't keep that symmetry.", "The magnetic order is undecided, since an order that lay near or below parallel spins in rougher runs has no final run on this structure.", "Without a U, the gap in r²SCAN of a compound with moments on an open d shell can be several times too narrow.", "The ground state leaves out spin–orbit coupling, which is strong on Rh, and can change or remove the moments, and with them the order and any gap."]}, "run_times": {"this_property": ["Our DFT code, r²SCAN single point with density of states, 2 runs (32 atoms, 96 k-points, 588-point k-mesh for the density of states, spin-polarised): 4.7 to 10 min each on 16 vCPUs (Intel Xeon).", "Of these, the runs added for the analysis of the shells (methods run: r²SCAN) used 75 vCPU-minutes.", "Of these, the runs added for the analysis of the band edges (methods run: r²SCAN) used 2.7 vCPU-hours.", "A calculation may also rest on runs that weren't added for it."]}}